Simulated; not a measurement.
{"formula": "RhPdAuSn", "space_group": "Pmmm", "property": "Mössbauer parameters", "of": {"nucleus": "119Sn"}, "method": {"name": "r²SCAN", "program": "dft", "known_error": "In our tests its isomer shifts missed 27 measured ones by 0.12 mm/s on average, and its splittings were typically a quarter off, and too large for tin(II)."}, "notes": ["The parameters are for atoms at rest. Velocities are for the γ ray of 23.87 keV. The splitting has the sign of eQVzz, for the excited level's tabulated quadrupole moment Q of −132 mb (Stone, IAEA, INDC(NDS)-0833, 2021).", "The isomer shift is against CaSnO₃ or SnO₂, from the density at the nucleus by a straight line that is fitted to the measured shifts of 27 sites. How well it ranks similar crystals hasn't been tested.", "Spin–orbit coupling is left out, which can move the gradients at and beside Au and Sn. In our tests it moved some heavy elements' by next to nothing, and Bi's in Bi₂Se₃ by over half."], "values": {"sites": {"Sn": {"isomer_shift_mm_per_s": 1.65, "quadrupole_splitting_mm_per_s": -0.68, "Vzz_1e21_V_per_m2": 8.06, "asymmetry": 0.36, "Vzz_axis": "along c"}}}, "structure": {"cell": {"a": 3.798, "b": 4.071, "c": 4.241}, "sites": [["Rh", "1a", 0, 0, 0], ["Pd", "1g", 0, 0.5, 0.5], ["Au", "1d", 0.5, 0, 0.5], ["Sn", "1f", 0.5, 0.5, 0]], "relaxed_in": "r²SCAN", "starting_structure": "a calculated one from the Alexandria database"}, "ground_state": {"method": "r²SCAN", "program": "dft", "energy_above_hull_meV_per_atom": 47, "magnetic_order": "none"}, "notes_on_the_results": {"notes": ["By Löwdin's projections, Sn's valence shell holds 1.45 s and 2.58 p electrons, of which the p orbital along the axis of Vzz holds 0.85 electrons, and the two across it 0.86 each on average. These counts move charge from anions to cations, so they compare only between sites with like neighbours, and to about 0.03 electron. In our tests an imbalance of under 0.2 electron followed the gradient poorly. In a few test crystals an s electron was worth about +3.6 mm/s of shift, and a p electron −0.4."]}, "run_times": {"this_property": ["r²SCAN single point with electric field gradients, 2 runs (4 atoms): 17 s (5,880 k-points) and 25 s (15,120 k-points) on 16 vCPUs (AMD EPYC).", "r²SCAN single point (4 atoms, 3,168 k-points): 41 s on 4 vCPUs (AMD EPYC).", "Together these used 14 vCPU-minutes."]}}